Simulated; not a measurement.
{"formula": "SrMg3Pt", "space_group": "P2_1/m", "property": "Bader charges", "method": {"name": "r²SCAN, with Bader's analysis of the density", "program": "our DFT code", "known_error": "In our tests on over 100 crystals, our DFT code's and VASP's mean charges of an element differed by 0.01 e in the median, and by about 0.3 e at most, in perchlorates, where our DFT code's match a calculation with all the electrons."}, "notes": ["Sites are numbered by element in the order of the structure's list, and are given only where an element's atoms differ by 0.05 e or more.", "A Bader charge is not an oxidation state: in a salt it's usually smaller, and in an alloy it also counts how the atoms share the space.", "Our own script averages the atoms' charges, and gives any maximum of the density on a bond between two like atoms of a non-metal or metalloid to those atoms.", "Electrons between the atoms, as in an electride, count as an atom's unless the density has a maximum there.", "The values leave out spin–orbit coupling."], "values": {"mean_charges_e": {"Sr": 1.29, "Mg": 0.65, "Pt": -3.25}, "charges_of_unlike_sites_e": {"Mg1": 0.19, "Mg2": 0.89}, "mean_basin_volumes_Å3": {"Sr": 20.5, "Mg": 18.6, "Pt": 47.2}}, "structure": {"cell": {"a": 5.897, "b": 6.168, "c": 7.35, "beta": 112.53}, "sites": [["Sr", "2e", 0.0762, 0.25, 0.3789], ["Mg", "2e", 0.0408, 0.25, 0.876], ["Mg", "4f", 0.4714, 0.504, 0.209], ["Pt", "2e", 0.6581, 0.25, 0.5366]], "relaxed_in": "r²SCAN", "starting_structure": "a calculated one from the Alexandria database"}, "ground_state": {"method": "r²SCAN", "program": "our DFT code", "energy_above_hull_meV_per_atom": 83, "magnetic_order": "none"}, "run_times": {"this_property": ["Our DFT code, r²SCAN single point with Bader charges (10 atoms, 350 k-points): 15 s on 16 vCPUs (AMD EPYC)."]}}